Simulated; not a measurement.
{"step": "RuO(chd)* → Ru(chd)* + O*", "abbreviations": {"chd": "1,3-cyclohexadiene, C6H8"}, "face": "Ru(0001)", "about": "Part of a network of reactions for the thermal atomic layer deposition of Ru on itself. The slab was cut from the crystal at rev-vdW-DF2's lattice (a = 2.711, c = 4.276 Å), and is 6.4 Å thick, with its lowest 50% of atoms held. In rev-vdW-DF2's tests of this slab with Cl, CO and an adatom, a finer k-mesh than the energies' moved an energy of adsorption by up to 0.01 eV (0.5%), a wider cell (where the site was the same) by 0.01 eV (0.6%), and more held layers by 0.07 eV (3.3%), where the percentages are of those energies' mean size.", "method": "Plane-wave PAW DFT in our DFT code. rev-vdW-DF2 made the structures and vibrations, from starts that learned potentials proposed, and r²SCAN+rVV10, optB88-vdW and RPBE are single points on those structures. optB88-vdW is close kin to rev-vdW-DF2, so their agreement shows little, and RPBE has no dispersion, so it binds large fragments too weakly. A star marks what is adsorbed. Each fragment is alone in its cell on a clean face, where a film that grows is crowded and rough. Energies are electronic, with no zero-point energy unless they say so. The slab is Ru64, with its lowest 32 atoms held, in a cell of 1.02 nm² by 25 Å, with a dipole correction. Its k-mesh is 2×2 shifted for structures and 3×3 shifted for energies, which are extrapolated from a Gaussian smearing of 0.2 eV. Each energy had a search for lower electronic states. rev-vdW-DF2's also tested for a magnet, and the other methods have spin only where it found one. Wavenumbers are with the slab held still, so by the reduced mass the stretch of a bond to one of its atoms is too low, by up to about half where that atom is much the lighter. Reactants and products are each at their lowest found, and apart, from runs that aren't among those timed here. Atoms count as bonded within 1.22 times the sum of their covalent radii plus 0.1 Å, and hollows of different stacking aren't told apart.", "search": "The learned potential PET-MAD began 18 scans and 40 guesses with the bonds half made, and refined the lowest, which it also tried at 24 other places. Another learned potential climbed from 32 copies of the lowest tops. A second search began from a low pose of RuO(chd)* that DFT had relaxed, and DFT also tried pulling that apart. DFT tried 3 of the lowest paths, and a lower one may exist. Moves between sites and conformers are taken to be faster than the step. One calculator jumped between all these structures, which is the likely cause of any warning on its trajectory's energy.", "known_errors": ["Against 15 barriers of small molecules on Ru, Rh, Ir and NiAl, derived from measurements (three are those of functionals that match molecular beams, one of them RPBE), the mean absolute error was 0.41 eV (46% of the mean size) in rev-vdW-DF2, 0.50 (55%) in r²SCAN+rVV10, 0.35 (39%) in optB88-vdW and 0.16 (18%) in RPBE. On average rev-vdW-DF2 put the 7 from the gas 0.56 eV (77%) too low, the 5 splittings on the surface 0.29 eV (31%) too low and the 3 recombinations 0.28 eV (22%) too high. In rev-vdW-DF2, 29 differences between them of over 0.2 eV (0.87 on average) were 58% off, and 86% had the right sign. So rev-vdW-DF2 missed our pass mark (0.2 eV and 25%, with differences under 50% off and 85% right in sign). RPBE met it. Trends between faces are barely tested. No measured case had a halogen, a precursor or a large ligand, or was on Mo or a silicide.", "In all 26 whole reactions that were checked against tabulated enthalpies (of metal halides, carbonyls and RuO₄), all four methods put the way from the gaseous precursor to the film too far uphill, by a mean 1.6 to 1.9 eV a molecule (47% to 57% of the mean size). Their spread doesn't show this error, and how it's shared among the steps is unknown.", "A random 162 steps were searched again on PET-MAD alone, about three times as hard and from another seed. In rev-vdW-DF2 its top was over 0.1 eV lower (about 14% of a typical barrier) in 24, and that much higher in 11. Only 10 of the lower ones were converged saddles that lead to the products, and those were at most 0.5 eV lower.", "As a test of the program alone, VASP made r²SCAN+rVV10 single points on the same structures for 1099 steps of smaller fragments without spin. Its barriers differed from our DFT code's by a mean 0.004 eV (0.6% of their mean size), and by at most 0.03."], "outcome": "The top is a saddle that was converged on DFT's forces, with a negative curvature along its mode. DFT relaxations from its two sides gave the structures before and after it. Those could stop at 0.05 eV/Å, so either may be a shelf and no true minimum.", "top_above_the_reactants_eV": {"rev-vdW-DF2": 0.5, "r²SCAN+rVV10": 0.57, "optB88-vdW": 0.39, "RPBE": -0.06, "range": "0.63 eV, 166% of their mean size (0.18 eV without RPBE)"}, "reaction_energy_eV": {"rev-vdW-DF2": -0.2, "r²SCAN+rVV10": -0.2, "optB88-vdW": -0.29, "RPBE": -0.66, "range": "0.46 eV, 136% of their mean size (0.09 eV without RPBE)", "signs": "agree"}, "rates": {"about": "By transition-state theory, at kT/h over the highest in free energy of the top and the two sides, with no tunnelling, diffusion or count of equivalent paths. Where two fragments meet, a constant is per site, and is to be multiplied by both coverages. The adsorbate's atoms vibrate harmonically on a rigid slab, with imaginary modes and those under 50 cm⁻¹ raised to that, which understates the entropy of what is loosely bound.", "°C": [200, 300, 400], "forward": {"rev-vdW-DF2_zero_point_change_to_the_top_eV": 0.06, "rev-vdW-DF2_prefactor_over_the_top_at_300_°C_per_s": "4.1e+13", "log10_rate_constant_per_s": {"rev-vdW-DF2": [7.6, 8.7, 9.5], "r²SCAN+rVV10": [6.9, 8.1, 8.9], "optB88-vdW": [8.8, 9.6, 10.3], "RPBE": [13.0, 13.1, 13.1], "range": [6.1, 5.0, 4.2], "range_without_RPBE": [1.9, 1.5, 1.4]}}, "backward": {"rev-vdW-DF2_zero_point_change_to_the_top_eV": -0.01, "rev-vdW-DF2_prefactor_over_the_top_at_300_°C_per_s": "4.2e+12", "log10_rate_constant_per_s": {"rev-vdW-DF2": [5.3, 6.6, 7.5], "r²SCAN+rVV10": [4.5, 6.0, 7.0], "optB88-vdW": [5.4, 6.7, 7.6], "RPBE": [5.7, 6.9, 7.7], "range": [1.2, 0.9, 0.7], "range_without_RPBE": [0.9, 0.7, 0.6]}}}, "in_rev-vdW-DF2": {"apart": {"RuO(chd)*": "Ru to 4 Ru; C to 1 Ru (×2); C to 3 Ru; H to 1 Ru; O to 1 Ru", "Ru(chd)*": "Ru to 3 Ru", "O*": "O to 3 Ru"}, "along_the_path": {"before": {"eV_against_the_top_on_the_structures_mesh": -0.15, "parting_Ru1–O16_Å": 1.99, "bonded": "Ru to 3 Ru; O to 2 Ru"}, "top": {"eV_against_the_top_on_the_structures_mesh": 0.0, "parting_Ru1–O16_Å": 2.63, "bonded": "Ru to 3 Ru; O to 3 Ru"}, "after": {"eV_against_the_top_on_the_structures_mesh": -0.38, "parting_Ru1–O16_Å": 3.24, "bonded": "Ru to 3 Ru; O to 3 Ru"}}, "at_the_top": {"bonds_to_the_slab_Å": {"Ru1–Ru(s)": [2.52, 2.56, 2.65], "O16–Ru(s)": [2.01, 2.02, 2.06]}, "own_bonds_Å": {"Ru1–C2": 2.18, "Ru1–C4": 2.18, "C2–C4": 1.42, "Ru1–C6": 2.16, "C4–C6": 1.43, "C6–C8": 1.51, "C8–C11": 1.54, "Ru1–C14": 2.17, "C2–C14": 1.43, "C11–C14": 1.51}, "bader_charge_e": -0.59, "bader_charges_e": {"Ru1": 0.39, "C2": -0.09, "C4": -0.09, "C6": -0.1, "C8": 0.05, "C11": 0.05, "C14": -0.12, "O16": -0.89}, "work_function_eV": {"clean": 5.3, "with_it": 4.29}, "d_band_centre_of_the_bonded_atoms_when_clean_eV": -1.46, "largest_move_of_a_slab_atom_Å": 0.11, "wavenumbers_cm-1": "44i 42 45 59 92 125 136 223 267 336 360 372 391 446 505 534 569 765 787 810 829 865 889 907 969 987 995 1060 1103 1128 1157 1211 1248 1301 1318 1383 1406 1417 1437 1445 2897 2912 2950 2970 3017 3047 3076 3086", "structure_Å": "Ru1 0.00 0.00 2.03; C2 -0.97 -0.43 3.94; H3 -2.06 -0.33 4.00; C4 -0.40 -1.63 3.43; H5 -1.01 -2.48 3.14; C6 1.01 -1.55 3.15; H7 1.45 -2.40 2.62; C8 1.94 -0.83 4.10; H9 2.91 -0.68 3.60; H10 2.13 -1.49 4.96; C11 1.34 0.52 4.56; H12 1.38 0.61 5.66; H13 1.93 1.36 4.16; C14 -0.09 0.68 4.10; H15 -0.55 1.66 4.25; O16 -1.24 2.19 1.27; Ru(s) -1.30 -0.96 0.05; Ru(s) 1.50 -0.90 0.04; Ru(s) 0.17 1.49 0.00; Ru(s) -2.67 1.41 0.08; Ru(s) -1.24 3.87 0.08"}}, "notes": ["In RPBE the top lies below the reactants or the products, so the barrier is only the rise to the higher of those."], "doubts": ["Some of these results are doubtful; see the notes after them."], "notes_on_the_results": {"doubts": ["RuO(chd)* has a ring that lies on the slab, and holds its Ru by only one carbon, so it's well on the way to splitting."]}, "run_times": ["a search for a fragment's poses with the learned potential PET-MAD (80 atoms): 250 s on 16 vCPUs (AMD EPYC).", "a search for a step's saddles with the learned potential PET-MAD, 2 runs (80 atoms): 857 to 1,357 s each on 16 vCPUs (AMD EPYC).", "rev-vdW-DF2 search for a saddle and its ends in our DFT code, with the learned potential PET-MAD choosing the steps, 5 runs (80 atoms): 384 to 2,417 s each on 16 vCPUs (AMD EPYC, Intel Xeon).", "rev-vdW-DF2 relaxation of a slab in our DFT code (64 atoms): 29 s on 16 vCPUs (AMD EPYC).", "rev-vdW-DF2 single point on a slab in our DFT code, with a search for lower electronic states, 3 runs (64 to 80 atoms): 18 to 319 s each on 16 vCPUs (AMD EPYC).", "r²SCAN+rVV10 single point on a slab in our DFT code, with a search for lower electronic states, 2 runs (64 to 80 atoms): 115 to 148 s each on 16 vCPUs (AMD EPYC).", "optB88-vdW single point on a slab in our DFT code, with a search for lower electronic states, 2 runs (64 to 80 atoms): 35 to 45 s each on 16 vCPUs (AMD EPYC).", "RPBE single point on a slab in our DFT code, with a search for lower electronic states, 2 runs (64 to 80 atoms): 31 to 36 s each on 16 vCPUs (AMD EPYC).", "searches for saddles and their ends with a learned potential, and not DFT (80 atoms): 24 s on one shared H100.", "rev-vdW-DF2 force constants of an adsorbate by finite differences in our DFT code, 3 runs (80 atoms): 367 to 696 s each on 16 vCPUs (AMD EPYC)."]}